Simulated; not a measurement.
{"formula": "Na2MnBr6", "space_group": "P2_1/c", "property": "band gap", "method": {"name": "HSE06, without phonons or spin–orbit coupling", "program": "dft", "known_error": "In our tests on 44 magnetic insulators of 3d metals, HSE06 missed the measured gap, mostly an edge of absorption, by 0.7 eV on average, and was usually too wide."}, "notes": ["The least direct gap is taken within one spin.", "HSE06 can hold up moments and open a false gap in a compound that is really a metal, as many with one d electron or a mixed valence are.", "Coordinates of k are in the reciprocal axes of the conventional cell.", "The remaining notes are on the crystal's structure and ground state.", "r²SCAN+U+rVV10 can choose the wrong magnetic order, or give one to a crystal that really has none."], "structure": {"cell": {"a": 6.775, "b": 7.109, "c": 11.84, "beta": 123.87}, "sites": [["Na", "4e", 0.2906, 0.0915, 0.7582], ["Mn", "2a", 0, 0, 0], ["Br", "4e", 0.1313, 0.0165, 0.2416], ["Br", "4e", 0.2288, 0.7045, 0.0484], ["Br", "4e", 0.352, 0.1892, 0.0547]], "relaxed_in": "r²SCAN+U+rVV10 (U = 1.7 eV on Mn)", "starting_structure": "a calculated one from the Alexandria database"}, "values": {"band_gap_eV": 1.07, "gap_type": "indirect, but nearly direct", "valence_top_at": "Γ", "conduction_bottom_at": "zone-boundary point k = (0.5, 0.5, −0.5)", "least_direct_gap_eV": 1.1, "least_direct_gap_at": "Γ", "sizes_of_the_largest_moments_within_atomic_spheres_μB": {"Mn": 3.58}}, "ground_state": {"method": "r²SCAN+U+rVV10", "program": "dft", "energy_above_hull_meV_per_atom": 71, "band_gap_eV": 0.57, "magnetic_order": "ferromagnetic"}, "notes_on_the_results": {"notes": ["Both edges belong to the majority spin."]}, "run_times": {"this_property": ["HSE06 single point with band energies (18 atoms, 18 k-points, bands at 7 k-points, spin-polarised): 72 s on 16 vCPUs (Intel Xeon)."]}}